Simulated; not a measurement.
{"formula": "La6Ga2ON", "space_group": "Fm-3m", "property": "relaxed structure and formation energy", "method": {"name": "r²SCAN+rVV10", "program": "dft", "known_error": "On compounds with a large volume per atom in our tests, it missed measured formation enthalpies by 0.06 eV per atom and volumes by 1.7% on average. Its competing phases and elements may have used one too. Put on one zero, their energies agreed within 0.13 meV per atom in nine of ten, but about one magnetic run in fifty ended in another state."}, "notes": ["A learned potential took the relaxation's first steps, and DFT finished it. No distortion of lower symmetry was looked for, except any that an order of spins or orbitals brings, so the crystal may be unstable against one.", "The hull is built from a list of measured and predicted phases of these elements, in the same method. Most of those were relaxed by a learned potential and then loosely by DFT, which in a few left the potential's cell as it was.", "The states at the Fermi level are averaged over about 0.1 eV.", "Our list of phases has no other structure of this formula, so none was compared."], "structure": {"cell": {"a": 10.031}, "sites": [["La", "24e", 0.2518, 0, 0], ["Ga", "8c", 0.25, 0.25, 0.25], ["O", "4a", 0, 0, 0], ["N", "4b", 0.5, 0.5, 0.5]], "relaxed_in": "r²SCAN+rVV10", "before_relaxation": {"source": "a calculated one from the Alexandria database", "space_group": "Fm-3m", "cell": {"a": 10.082}, "sites": [["La", "24e", 0.252, 0, 0], ["Ga", "8c", 0.25, 0.25, 0.25], ["O", "4a", 0, 0, 0], ["N", "4b", 0.5, 0.5, 0.5]]}}, "values": {"formation_energy_eV_per_atom": -1.283, "energy_above_hull_meV_per_atom": 0, "cohesive_energy_eV_per_atom": 5.19, "band_gap_eV": 0.0, "states_at_fermi_level_per_eV_per_atom": 0.41, "unenhanced_sommerfeld_coefficient_mJ_per_K2_per_mol_of_atoms": 0.98, "density_g_per_cm3": 6.6, "volume_Å3_per_atom": 25.23, "magnetic_order": "none", "dimensions_of_bonding": 3, "is_polar": false, "nearest_neighbours_Å": {"La–N": 2.49, "La–O": 2.53, "La–Ga": 3.55}, "neighbours": {"La": "1 N at 2.49 Å, 1 O at 2.53 Å (N–La–O 180°), 8 La (4 at 3.52 and 4 at 3.57 Å) and 4 Ga at 3.55 Å", "Ga": "12 La at 3.55 Å [cuboctahedron]", "O": "6 La at 2.53 Å [OLa₆ octahedron]", "N": "6 La at 2.49 Å [NLa₆ octahedron]"}, "lowest_mixture_of_other_formulas": [{"formula": "La2ON", "space_group": "R-3m", "share_of_atoms": 0.4, "formation_energy_eV_per_atom": -2.445, "structure_is_from": "Alexandria"}, {"formula": "La3Ga2", "space_group": "C2/c", "share_of_atoms": 0.333, "formation_energy_eV_per_atom": -0.59, "structure_is_by_analogy": true}, {"formula": "La3Ga", "space_group": "P2_1/c", "share_of_atoms": 0.267, "formation_energy_eV_per_atom": -0.387, "structure_is_from": "our own calculations"}], "energy_above_that_mixture_meV_per_atom": -5}, "notes_on_the_results": {"notes": ["The formation energy is relative to double hcp La, α-Ga, O₂ molecules and N₂ molecules.", "The relaxed crystal is itself among the listed phases, one from Alexandria.", "No lower state came from starting with parallel spins."]}, "run_times": {"relaxation_and_ground_state": ["The learned potential PET-MAD, first guess at the structure, which DFT may not use (10 atoms): 13 s on 4 vCPUs (Intel Xeon).", "r²SCAN+rVV10 single point, 5 runs (10 atoms): from 6 s (5×5×5 k-mesh, light settings) to 20 s (4×4×4 k-mesh, spin-polarised) on 4 vCPUs (AMD EPYC), summing to 68 s.", "r²SCAN+rVV10 relaxation (10 atoms, 6×6×6 k-mesh, 4 steps): 9 s on 16 vCPUs (AMD EPYC).", "r²SCAN+rVV10 single point with band energies (10 atoms, 6×6×6 k-mesh, bands at 45 k-points): 9 s on 16 vCPUs (AMD EPYC).", "Together these used 10 vCPU-minutes."]}}